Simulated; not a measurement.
{"formula": "Rb3Ir2H9", "space_group": "P6_3/mmc", "property": "Mössbauer parameters", "of": {"nucleus": "193Ir"}, "method": {"name": "r²SCAN", "program": "dft", "known_error": "These runs use's own PAW data, which differ from the ground state's."}, "notes": ["Spin–orbit coupling is left out, which can move the gradients at and beside Ir. In our tests it moved some heavy elements' by next to nothing, and Bi's in Bi₂Se₃ by over half.", "The remaining notes are on the crystal's structure and ground state.", "The gap in r²SCAN is typically 20 to 30% too narrow, by our tests."], "structure": {"cell": {"a": 5.959, "c": 14.922}, "sites": [["Rb", "2b", 0, 0, 0.25], ["Rb", "4f", "1/3", "2/3", 0.0859], ["Ir", "4f", "1/3", "2/3", 0.6656], ["H", "6h", 0.5347, 0.0694, 0.25], ["H", "12k", 0.2152, 0.4304, 0.5952]], "relaxed_in": "r²SCAN", "starting_structure": "a calculated one from the Alexandria database"}, "values": {"sites": {"Ir": {"isomer_shift_mm_per_s": 0.45, "quadrupole_splitting_mm_per_s": -3.3, "Vzz_1e21_V_per_m2": -21.4, "asymmetry": 0, "Vzz_axis": "along c"}}}, "ground_state": {"method": "r²SCAN", "program": "dft", "energy_above_hull_meV_per_atom": 0, "magnetic_order": "none"}, "notes_on_the_results": {"notes": ["The parameters are for atoms at rest. Velocities are for the γ ray of 73 keV. The splitting has the sign of eQVzz, for the ground level's tabulated quadrupole moment Q of +751 mb (Stone, IAEA, INDC(NDS)-0833, 2021).", "By Löwdin's projections in the DFT code, Ir's d orbitals hold 8.11 electrons, and dxy + dx²−y² − (dxz + dyz)/2 − dz² is +0.33, with z along the axis of Vzz. These counts move charge from anions to cations, so they compare only between sites with like neighbours, and to about 0.03 electron. A positive imbalance makes Vzz more positive, but uneven p orbitals, which aren't counted, often outweigh it.", "The isomer shift is against Ir metal, from the density at the nucleus by a straight line that is fitted to the measured shifts of 7 sites. So few sites make the known error itself unsure, and five of them are complex ions, which we calculated in salts of our own choice."]}, "run_times": {"this_property": ["r²SCAN single point with electric field gradients (28 atoms, 147 k-points): 28 s on 4 vCPUs (Intel Xeon).", "r²SCAN single point (28 atoms, 147 k-points): 10 s on 16 vCPUs (Intel Xeon).", "Together these used 4.5 vCPU-minutes."]}}